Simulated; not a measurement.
{"formula": "PbGaO(BO3)", "space_group": "Pnma", "property": "band gap", "method": {"name": "HSE06, without phonons or spin–orbit coupling, but for the values that name the coupling", "program": "dft", "known_error": "In our tests on 56 compounds of Tl, Pb or Bi, HSE06 without spin–orbit coupling missed the measured gap by 0.5 eV on average, and was usually too wide."}, "notes": ["HSE06's band edges were sought on its k-mesh, at points where the ground state's bands lie at or near their edges, and where its own levels pointed to a narrower gap. So a place that symmetry doesn't fix is usually taken from those bands, and is only rough.", "The change that spin–orbit coupling makes to the gap is from HSE06 made self-consistent with it.", "In our tests on 16 gaps under 4 eV, HSE06 with the coupling was 0.2 eV narrower than measured on average, and it can be 1 eV narrower in an ionic crystal.", "Coordinates of k are in the reciprocal axes of the conventional cell."], "values": {"band_gap_eV": 4.36, "gap_type": "indirect", "valence_top_at": "Γ", "conduction_bottom_at": "near k = (0, 0.27, 0.25)", "least_direct_gap_eV": 4.44, "least_direct_gap_at": "near k = (0, 0.2, 0)", "band_gap_with_spin_orbit_eV": 4.16, "least_direct_gap_with_spin_orbit_eV": 4.23}, "structure": {"cell": {"a": 7.093, "b": 5.902, "c": 8.223}, "sites": [["Pb", "4c", 0.0692, 0.25, 0.3599], ["Ga", "4a", 0, 0, 0], ["B", "4c", 0.2761, 0.25, 0.7634], ["O", "4c", 0.1748, 0.25, 0.9063], ["O", "4c", 0.4004, 0.25, 0.3845], ["O", "8d", 0.1716, 0.5474, 0.1924]], "relaxed_in": "r²SCAN", "starting_structure": "a measured one from the Crystallography Open Database"}, "ground_state": {"method": "r²SCAN", "program": "dft", "energy_above_hull_meV_per_atom": 0, "band_gap_eV": 3.72, "band_gap_with_spin_orbit_eV": 3.51, "magnetic_order": "none"}, "run_times": {"this_property": ["HSE06 single point with band energies, 2 runs (28 atoms): 25 s (12 k-points, bands at 3 k-points) and 28 s (16 k-points, bands at 2 k-points) on 16 vCPUs (AMD EPYC).", "HSE06+SOC single point with band energies (28 atoms, 12 k-points, bands at 3 k-points): 2.6 min on 32 vCPUs (AMD EPYC).", "Together these used 98 vCPU-minutes."]}}